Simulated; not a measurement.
{"formula": "Sc6NiRu2", "space_group": "Fmmm", "property": "magnetic moments under pressure", "method": {"name": "r²SCAN, from cells of slightly less and more volume with the shape and atoms relaxed, at 0 K", "program": "dft", "known_error": "In our tests of r²SCAN on three strongly magnetic metals, the net moment's fall with pressure was within 12% of the measured one in two of them, but three times too small in YFe₂, and in 29 crystals whose d ln m/d ln V was 1 or more, another meta-GGA found no magnetic order in half, and typically differed by a factor of two in the rest."}, "notes": ["The remaining notes are on the crystal's structure and ground state.", "r²SCAN can give a metal moments that are too large, or that the real one lacks, and can choose the wrong order."], "structure": {"cell": {"a": 4.533, "b": 11.455, "c": 13.603}, "sites": [["Sc", "8h", 0, 0.3656, 0], ["Sc", "16m", 0, 0.1342, 0.1667], ["Ni", "4a", 0, 0, 0], ["Ru", "8i", 0, 0, 0.3347]], "relaxed_in": "r²SCAN", "starting_structure": "a calculated one from the Alexandria database"}, "values": {"log_moment_slope_with_log_volume": -2.89, "hydrostatic_bulk_modulus_GPa": 72.7}, "ground_state": {"method": "r²SCAN", "program": "dft", "energy_above_hull_meV_per_atom": 38, "magnetic_order": "ferromagnetic"}, "notes_on_the_results": {"notes": ["With 2% less and more volume (steps of 0.02 in ln V), and the shape and atoms relaxed, in the same magnetic order, the pressure changes by +1.52 and −1.39 GPa, which is a bulk modulus of 72.7 GPa. Each 1% of volume changes a by 0.12%, b by 0.78% and c by 0.10%.", "The integral of the spin density's size, which is 0.29 μB per atom, changes by +4.47% when squeezed and by −7.07% when stretched, so d ln m/d ln V is −2.89. The net moment changes by +0.078 and −0.136 μB per formula unit."]}, "run_times": {"this_property": ["r²SCAN relaxation in a fixed cell, 6 runs (9 atoms, 648 k-points, spin-polarised): from 35 s (4 steps) to 1.9 min (3 steps) on 16 vCPUs, summing to 8.2 min."]}}